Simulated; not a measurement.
{"formula": "Cu2AgAu9", "space_group": "P4/mmm", "property": "Bader charges", "method": {"name": "r²SCAN, with Bader's analysis of the density", "program": "our DFT code", "known_error": "In our tests on over 100 crystals, our DFT code's and VASP's mean charges of an element differed by 0.01 e in the median, and by about 0.3 e at most, in perchlorates, where our DFT code's match a calculation with all the electrons."}, "notes": ["A Bader charge is not an oxidation state: in a salt it's usually smaller, and in an alloy it also counts how the atoms share the space.", "Our own script averages the atoms' charges, and gives any maximum of the density on a bond between two like atoms of a non-metal or metalloid to those atoms.", "Electrons between the atoms, as in an electride, count as an atom's unless the density has a maximum there.", "The values leave out spin–orbit coupling."], "values": {"mean_charges_e": {"Cu": 0.43, "Ag": 0.29, "Au": -0.13}, "mean_basin_volumes_Å3": {"Cu": 11.5, "Ag": 15.1, "Au": 17.8}}, "structure": {"cell": {"a": 4.046, "c": 12.135}, "sites": [["Cu", "2g", 0, 0, 0.3365], ["Ag", "1a", 0, 0, 0], ["Au", "1c", 0.5, 0.5, 0], ["Au", "2e", 0, 0.5, 0.5], ["Au", "2h", 0.5, 0.5, 0.3372], ["Au", "4i", 0, 0.5, 0.1744]], "relaxed_in": "r²SCAN", "starting_structure": "a calculated one from the Alexandria database"}, "ground_state": {"method": "r²SCAN", "program": "our DFT code", "energy_above_hull_meV_per_atom": 14, "magnetic_order": "none"}, "run_times": {"this_property": ["Our DFT code, r²SCAN single point with Bader charges (12 atoms, 432 k-points): 53 s on 4 vCPUs (Intel Xeon)."]}}